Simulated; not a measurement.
{"formula": "ZrSiO4", "space_group": "I4_1/amd", "property": "a dopant's or impurity's charge states, levels and formation energy", "of": {"defect": "Ru on Si's site"}, "series": ["Guests on Si's site in ZrSiO4 (I4_1/amd)", "Ru on Si's site in different crystals"], "results": {"r²SCAN": {"method": {"name": "r²SCAN supercell at one k-point, searched from several starting structures in PBEsol, corrected for its size, and set against HSE06's band edges, with the energies of the states that are stable or nearly so from a larger supercell of 252 atoms", "program": "VASP 6.6.1 for the supercells and the alignment of the band edges, and our DFT code for the host's permittivities, gap in HSE06 and competing phases, with our own scripts for the search, the relaxations and the size correction", "known_error": "As it's run here, against 33 measured levels of 4d and 5d metals on a site (21 in Si or Ge), this method was 0.18 eV off on average, or 14% of the gap (35% at worst), and mostly too high, where guessing mid-gap is 26% off. Any that it didn't find in the gap (5) count as at its edge. That passed our mark. The tests of the method as it's run here weren't blind: the calculation, and our rules for which values count, were refined after results on those cases had been seen, though nothing was fitted to them. Formation energies were checked only for 8 interstitial 3d metals in Si, and were 0.43 eV (16%) from measured ones on average, and mostly too low.", "formation_energies": "They are VASP's, all lowered by 0.13 eV, which is our DFT code's difference from it on single points at a charge of 0, each with its own elements. That is because VASP's PAW files here are lighter. At a charge of +3 the shifted energy still lies about 0.12 eV above our DFT code's."}, "values": {"host_band_gap_in_HSE06_eV": 6.45, "stable_charges": [3, 2, 1, 0, -1, -2, -3, -4], "further_charges_may_be_stable": true, "transition_levels": [{"charges": "+3/+2", "above_valence_band_eV": 0.3, "below_conduction_band_eV": 6.14}, {"charges": "+2/+1", "above_valence_band_eV": 1.64, "below_conduction_band_eV": 4.81}, {"charges": "+1/0", "above_valence_band_eV": 2.64, "below_conduction_band_eV": 3.81}, {"charges": "0/-1", "above_valence_band_eV": 3.82, "below_conduction_band_eV": 2.62}, {"charges": "-1/-2", "above_valence_band_eV": 5.09, "below_conduction_band_eV": 1.36}, {"charges": "-2/-3", "above_valence_band_eV": 5.11, "below_conduction_band_eV": 1.33}, {"charges": "-3/-4", "above_valence_band_eV": 6.12, "below_conduction_band_eV": 0.33}], "formation_energy_with_fermi_level_at_valence_band_top_eV": {"+4": -1.41, "+3": -1.48, "+2": -1.18, "+1": 0.46, "0": 3.1, "-1": 6.93, "-2": 12.02, "-3": 17.13, "-4": 23.25}, "formation_energy_with_fermi_level_in_mid_gap_eV": 3.1, "growth_for_these_energies": {"favours_the_defect": "most", "chemical_potentials_from_elements_at_0_K_eV": {"Ru": -1.39, "Si": -7.11}, "in_equilibrium_with": ["solid RuO₂ from the Materials Project", "solid ZrO₂ from the Materials Project"]}, "unpaired_electrons": {"+3": 1, "+2": 2, "+1": null, "0": null, "-1": null, "-2": 2, "-3": 1, "-4": 0}, "capture_of_a_carrier": {"charge_before": 1, "captures": "electron", "zero_phonon_line_eV": 3.8, "relaxation_energy_eV": 0.83, "mean_phonon_energy_meV": 77, "huang_rhys_factor": 10.7, "classical_barrier_to_nonradiative_capture_eV": 2.69, "emission_peak_if_radiative_eV": 2.98, "emission_width_at_300_K_eV": 0.62}}, "bader_charges": {"method": "Bader's partition of r²SCAN's density in our DFT code, on VASP's structures and spins, in units of e. They are usually much smaller than formal charges.", "by_the_cell's_charge": {"+3": {"guest": 2.3, "atom_that_it_replaces": 3.32, "nearest_neighbours": [{"element": "O", "count": 4, "mean_charge": -0.85, "in_the_perfect_crystal": -1.52}]}, "+2": {"guest": 2.18, "atom_that_it_replaces": 3.32, "nearest_neighbours": [{"element": "O", "count": 4, "mean_charge": -0.94, "in_the_perfect_crystal": -1.52}]}, "+1": {"guest": 1.94, "atom_that_it_replaces": 3.32, "nearest_neighbours": [{"element": "O", "count": 4, "mean_charge": -1.01, "in_the_perfect_crystal": -1.52}]}, "0": {"guest": 1.71, "atom_that_it_replaces": 3.32, "nearest_neighbours": [{"element": "O", "count": 4, "mean_charge": -1.09, "in_the_perfect_crystal": -1.52}]}, "−1": {"guest": 1.45, "atom_that_it_replaces": 3.32, "nearest_neighbours": [{"element": "O", "count": 4, "mean_charge": -1.15, "in_the_perfect_crystal": -1.52}]}, "−2": {"guest": 1.15, "atom_that_it_replaces": 3.32, "nearest_neighbours": [{"element": "O", "count": 4, "mean_charge": -1.2, "in_the_perfect_crystal": -1.52}]}, "−3": {"guest": 0.81, "atom_that_it_replaces": 3.32, "nearest_neighbours": [{"element": "O", "count": 5, "mean_charge": -1.27, "in_the_perfect_crystal": -1.52}]}, "−4": {"guest": 0.45, "atom_that_it_replaces": 3.32, "nearest_neighbours": [{"element": "O", "count": 3, "mean_charge": -1.19, "in_the_perfect_crystal": -1.52}]}}}, "second_code": {"method": "Our DFT code repeated the stable states in r²SCAN as single points on VASP's structures and spins, with its own PAW files and its own energies of the elements. It then searched each for a lower electronic state, with the spin free and the atoms held. The structures, the band edges, any change in a larger supercell and any hydrogen-like estimate are taken from the first calculation, so those aren't checked.", "levels_above_valence_band": {"(+3/+2)": {"VASP_eV": 0.3, "dft_eV": 0.33, "difference_as_percent_of_the_gap": 0.4}, "(+2/+1)": {"VASP_eV": 1.64, "dft_eV": 1.68, "difference_as_percent_of_the_gap": 0.6}, "(+1/0)": {"VASP_eV": 2.64, "dft_eV": 2.7, "difference_as_percent_of_the_gap": 0.8}, "(0/−1)": {"VASP_eV": 3.82, "dft_eV": 3.83, "difference_as_percent_of_the_gap": 0.1}, "(−1/−2)": {"VASP_eV": 5.09, "dft_eV": 5.09, "difference_as_percent_of_the_gap": 0.0}, "(−2/−3)": {"VASP_eV": 5.11, "dft_eV": 5.12, "difference_as_percent_of_the_gap": 0.1}, "(−3/−4)": {"VASP_eV": 6.12, "dft_eV": 6.13, "difference_as_percent_of_the_gap": 0.2}}, "formation_energy_from_the_elements_in_mid_gap": {"VASP_eV": 8.95, "dft_eV": 8.82, "difference_as_percent": -1.4}, "search_by_charge": {"+3": "It found no state more than 0.05 eV lower.", "+2": "It found no state more than 0.05 eV lower.", "+1": "It found no state more than 0.05 eV lower.", "0": "It found no state more than 0.05 eV lower.", "−1": "It found no state more than 0.05 eV lower.", "−2": "It found no state more than 0.05 eV lower.", "−3": "It found no state more than 0.05 eV lower.", "−4": "It found no state more than 0.05 eV lower."}}, "g0w0": {"method": "Our DFT code ran G₀W₀ from r²SCAN, without spin–orbit coupling, on the host's own cell, with a k-mesh of 3×3×3, and on the defect's closed shells, with the supercell's 96 sites and one k-point. A closed shell's quasiparticle gives the level with the atoms held, and our own code corrects that for the cell's size, taking its charge as a point. VASP's energy of the relaxation that follows is added where an electron leaves, and subtracted where one arrives. A level that takes several electrons at once is the mean of its steps. These levels weren't converged in the cell's size or checked against measurements, and a d or f level can depend strongly on the functional from which G₀W₀ starts.", "host's_gap_eV": 7.19, "levels": {"(+1/0)": {"r²SCAN's_level_as_percent_of_HSE06's_gap": 41, "G₀W₀'s_level_above_its_valence_band_eV": 3.0, "as_percent_of_its_gap": 42, "steps": [{"from_charge": 0, "to_charge": 1, "G₀W₀'s_level_with_the_atoms_held_eV": 2.14, "r²SCAN's_relaxation_energy_eV": 0.84, "change_in_a_larger_supercell_eV": 0.02}]}, "(0/−1)": {"r²SCAN's_level_as_percent_of_HSE06's_gap": 59, "G₀W₀'s_level_above_its_valence_band_eV": 4.01, "as_percent_of_its_gap": 56, "steps": [{"from_charge": 0, "to_charge": -1, "G₀W₀'s_level_with_the_atoms_held_eV": 4.84, "r²SCAN's_relaxation_energy_eV": 0.84, "change_in_a_larger_supercell_eV": 0.01}]}, "(−3/−4)": {"r²SCAN's_level_as_percent_of_HSE06's_gap": 95, "G₀W₀'s_level_above_its_valence_band_eV": 6.54, "as_percent_of_its_gap": 91, "steps": [{"from_charge": -4, "to_charge": -3, "G₀W₀'s_level_with_the_atoms_held_eV": 4.89, "change_in_a_larger_supercell_eV": -0.04}]}}}}, "HSE06": {"method": {"name": "HSE06 supercell at one k-point, with the atoms relaxed from where r²SCAN left them after a search in PBEsol, and also from where the other hybrid did, and corrected for its size, with r²SCAN's changes of energy in a larger supercell of 252 atoms", "program": "Our DFT code, after the semilocal runs in VASP 6.6.1, with our own scripts for the search, the relaxations and the size correction", "known_error": "As it's run here, against 33 measured levels of 4d and 5d metals on a site (21 in Si or Ge), this method was 0.12 eV off on average, or 10% of the gap (32% at worst), and mostly too high, where guessing mid-gap is 26% off. Any that it didn't find in the gap (6) count as at its edge. That passed our mark. The tests of the method as it's run here weren't blind: the calculation, and our rules for which values count, were refined after results on those cases had been seen, though nothing was fitted to them."}, "values": {"host_band_gap_eV": 6.46, "stable_charges": [2, 1, 0, -1, -2, -3, -4], "further_charges_may_be_stable": true, "transition_levels": [{"charges": "+2/+1", "above_valence_band_eV": 1.33, "below_conduction_band_eV": 5.13}, {"charges": "+1/0", "above_valence_band_eV": 2.42, "below_conduction_band_eV": 4.04}, {"charges": "0/-1", "above_valence_band_eV": 3.67, "below_conduction_band_eV": 2.79}, {"charges": "-1/-2", "above_valence_band_eV": 5.11, "below_conduction_band_eV": 1.35}, {"charges": "-2/-3", "above_valence_band_eV": 5.36, "below_conduction_band_eV": 1.09}, {"charges": "-3/-4", "above_valence_band_eV": 6.25, "below_conduction_band_eV": 0.21}], "capture_of_a_carrier": {"charge_before": -1, "captures": "hole", "zero_phonon_line_eV": 3.67, "relaxation_energy_eV": 0.97, "mean_phonon_energy_meV": 83, "huang_rhys_factor": 11.6, "classical_barrier_to_nonradiative_capture_eV": 1.89, "emission_peak_if_radiative_eV": 2.7, "emission_width_at_300_K_eV": 0.69}}}, "DD-RSH-CAM": {"method": {"name": "DD-RSH-CAM supercell at one k-point, with the atoms relaxed from where r²SCAN left them after a search in PBEsol, and also from where the other hybrid did, and corrected for its size, with r²SCAN's changes of energy in a larger supercell of 252 atoms", "program": "Our DFT code, after the semilocal runs in VASP 6.6.1, with our own scripts for the search, the relaxations and the size correction", "known_error": "As it's run here, against 31 measured levels of 4d and 5d metals on a site (21 in Si or Ge), this method was 0.17 eV off on average, or 13% of the gap (32% at worst), and mostly too high, where guessing mid-gap is 25% off. Any that it didn't find in the gap (6) count as at its edge. That passed our mark. It gave no value for 2 more. The tests of the method as it's run here weren't blind: the calculation, and our rules for which values count, were refined after results on those cases had been seen, though nothing was fitted to them."}, "values": {"host_band_gap_eV": 8.0, "stable_charges": [3, 2, 1, 0, -1, -2, -3, -4], "further_charges_may_be_stable": true, "transition_levels": [{"charges": "+3/+2", "above_valence_band_eV": 0.86, "below_conduction_band_eV": 7.14}, {"charges": "+2/+1", "above_valence_band_eV": 2.01, "below_conduction_band_eV": 5.99}, {"charges": "+1/0", "above_valence_band_eV": 3.1, "below_conduction_band_eV": 4.89}, {"charges": "0/-1", "above_valence_band_eV": 4.43, "below_conduction_band_eV": 3.57}, {"charges": "-1/-2", "above_valence_band_eV": 5.96, "below_conduction_band_eV": 2.04}, {"charges": "-2/-3", "above_valence_band_eV": 6.81, "below_conduction_band_eV": 1.19}, {"charges": "-3/-4", "above_valence_band_eV": 7.66, "below_conduction_band_eV": 0.34}], "capture_of_a_carrier": {"charge_before": -1, "captures": "hole", "zero_phonon_line_eV": 4.43, "relaxation_energy_eV": 1.01, "mean_phonon_energy_meV": 88, "huang_rhys_factor": 11.6, "classical_barrier_to_nonradiative_capture_eV": 2.87, "emission_peak_if_radiative_eV": 3.41, "emission_width_at_300_K_eV": 0.73}}}}, "formation_energy_from_the_elements_in_mid_gap": {"about": "The guest comes from its element at 0 K, and any atom that it replaces returns to its own, so no compound limits their chemical potentials. The Fermi level is in the middle of HSE06's gap, and each method has its own lowest charge there. The elements have r²SCAN's structures and magnetic orders in each method, but for weak moments and moves worth under 0.05 eV, and any change that r²SCAN found in a larger supercell is added in each. Unless it's noted otherwise, the r²SCAN and rev-vdW-DF2 values are VASP's, shifted by our DFT code's difference from it on single points in r²SCAN. The HSE06 value comes from the same code and supercells as its levels, with no dispersion forces. The rev-vdW-DF2 value comes from single points in VASP on r²SCAN's structures and spins, at each charge within 0.5 eV of the lowest in r²SCAN. HSE06's and rev-vdW-DF2's formation energies haven't been checked against measurements. HSE06's value rests on elemental Ru, and a hybrid is poorly suited to a metal with partly filled d bands.", "r²SCAN": {"program": "VASP, shifted towards our DFT code", "charge": 0, "energy_eV": 8.82}, "HSE06": {"program": "our DFT code", "charge": 0, "energy_eV": 8.43, "by_charge_with_fermi_level_at_valence_band_top_eV": {"+2": 4.68, "+1": 6.01, "0": 8.43, "−1": 12.1, "−2": 17.21, "−3": 22.57, "−4": 28.82}}, "rev-vdW-DF2": {"program": "VASP, shifted towards our DFT code", "charge": 0, "energy_eV": 8.72}, "agreement": {"on_the_sign": "they agree", "spread_eV": 0.39, "spread_as_percent_of_the_mean_size": 5}}, "explaining_quantities": {"about": "These are for the first supercell, and the charges that came out stable, except those whose energy is only an estimate. Each functional relaxes from the last one's structure, and stops once it's predicted to gain under 8 meV more (16 in r²SCAN, after its first step), so distances may be a few hundredths of an Å off its own minimum, or still the last one's. One k-point can split bonds that should be equal, by as much as 6% for a soft centre in a narrow gap, and so a splitting of that size doesn't show a real distortion. A guest's move off its site may be false too. Orbitals are Kohn–Sham ones at the supercell's one k-point, which misses the band edges, and count from that functional's own valence-band top with no correction for the cell's charge, so they aren't transition levels. The nearest atoms needn't all be bonded.", "host_band_edges_on_r²SCAN's_structure_with_the_mean_potentials_aligned": {"r²SCAN": {"valence_band_top_eV": 0.0, "conduction_band_bottom_eV": 5.23}, "HSE06": {"valence_band_top_eV": -0.82, "conduction_band_bottom_eV": 5.63}}, "host_static_permittivity_in_r²SCAN_principal_values": [11.9, 12.6, 12.6], "r²SCAN": {"moments_and_shares": "within VASP's atomic spheres", "nearest_atoms_of_the_replaced_atom_Å": {"O": [1.62, 1.62, 1.62, 1.62]}, "by_charge": {"+3": {"nearest_atoms_Å": {"O": [1.72, 1.72, 1.74, 1.8]}, "guest_off_its_site_Å": 0.2, "largest_move_of_a_host_atom_Å": 0.85, "the_cell's_moment_μB": 1, "moment_on_the_guest_μB": 0.54, "highest_filled_orbital": {"eV": -0.05, "percent_on_the_guest": 1}, "lowest_empty_orbital": {"eV": 0.27, "percent_on_the_guest": 43}}, "+2": {"nearest_atoms_Å": {"O": [1.75, 1.75, 1.77, 1.84]}, "guest_off_its_site_Å": 0.23, "largest_move_of_a_host_atom_Å": 0.78, "the_cell's_moment_μB": 2, "moment_on_the_guest_μB": 1.13, "highest_filled_orbital": {"eV": 0.16, "percent_on_the_guest": 37}, "lowest_empty_orbital": {"eV": 1.52, "percent_on_the_guest": 61}}, "+1": {"is_settled": false, "nearest_atoms_Å": {"O": [1.78, 1.78, 1.82, 1.82]}, "guest_off_its_site_Å": 0.04, "largest_move_of_a_host_atom_Å": 0.22, "the_cell's_moment_μB": 1, "moment_on_the_guest_μB": 0.6, "highest_filled_orbital": {"eV": 1.29, "percent_on_the_guest": 64}, "lowest_empty_orbital": {"eV": 1.93, "percent_on_the_guest": 63}}, "0": {"is_settled": false, "nearest_atoms_Å": {"O": [1.83, 1.83, 1.84, 1.84]}, "guest_off_its_site_Å": 0.0, "largest_move_of_a_host_atom_Å": 0.24, "the_cell's_moment_μB": 0, "highest_filled_orbital": {"eV": 1.94, "percent_on_the_guest": 64}, "lowest_empty_orbital": {"eV": 2.94, "percent_on_the_guest": 68}}, "-1": {"is_settled": false, "nearest_atoms_Å": {"O": [1.89, 1.89, 1.89, 1.89]}, "guest_off_its_site_Å": 0.0, "largest_move_of_a_host_atom_Å": 0.32, "the_cell's_moment_μB": 1, "moment_on_the_guest_μB": 0.77, "highest_filled_orbital": {"eV": 2.85, "percent_on_the_guest": 75}, "lowest_empty_orbital": {"eV": 4.3, "percent_on_the_guest": 77}}, "-2": {"nearest_atoms_Å": {"O": [1.95, 1.95, 1.95, 1.95]}, "guest_off_its_site_Å": 0.01, "largest_move_of_a_host_atom_Å": 0.49, "the_cell's_moment_μB": 2, "moment_on_the_guest_μB": 1.54, "highest_filled_orbital": {"eV": 3.75, "percent_on_the_guest": 75}, "lowest_empty_orbital": {"eV": 4.81, "percent_on_the_guest": 69}}, "-3": {"nearest_atoms_Å": {"O": [1.99, 2.14, 2.36, 2.39]}, "guest_off_its_site_Å": 0.93, "largest_move_of_a_host_atom_Å": 1.08, "the_cell's_moment_μB": 1, "moment_on_the_guest_μB": 0.91, "highest_filled_orbital": {"eV": 3.23, "percent_on_the_guest": 73}, "lowest_empty_orbital": {"eV": 4.99, "percent_on_the_guest": 33}}, "-4": {"nearest_atoms_Å": {"O": [2.08, 2.47]}, "guest_off_its_site_Å": 0.99, "largest_move_of_a_host_atom_Å": 0.96, "the_cell's_moment_μB": 0, "highest_filled_orbital": {"eV": 3.28, "percent_on_the_guest": 79}, "lowest_empty_orbital": {"eV": 5.18, "percent_on_the_guest": 33}}}}, "HSE06": {"moments_and_shares": "Hirshfeld's and Voronoi's, in our DFT code", "nearest_atoms_of_the_replaced_atom_Å": {"O": [1.62, 1.62, 1.62, 1.62]}, "by_charge": {"+2": {"nearest_atoms_Å": {"O": [1.72, 1.72, 1.74, 1.82]}, "guest_off_its_site_Å": 0.22, "largest_move_of_a_host_atom_Å": 0.8, "the_cell's_moment_μB": 2, "moment_on_the_guest_μB": 1.14, "highest_filled_orbital": {"eV": 0.01, "percent_on_the_guest": 18}, "lowest_empty_orbital": {"eV": 2.67, "percent_on_the_guest": 52}}, "+1": {"nearest_atoms_Å": {"O": [1.76, 1.76, 1.78, 1.78]}, "guest_off_its_site_Å": 0.02, "largest_move_of_a_host_atom_Å": 0.19, "the_cell's_moment_μB": 1, "moment_on_the_guest_μB": 0.61, "highest_filled_orbital": {"eV": 1.17, "percent_on_the_guest": 50}, "lowest_empty_orbital": {"eV": 3.25, "percent_on_the_guest": 54}}, "0": {"nearest_atoms_Å": {"O": [1.82, 1.82, 1.82, 1.82]}, "guest_off_its_site_Å": 0.0, "largest_move_of_a_host_atom_Å": 0.23, "the_cell's_moment_μB": 0, "highest_filled_orbital": {"eV": 1.87, "percent_on_the_guest": 51}, "lowest_empty_orbital": {"eV": 4.39, "percent_on_the_guest": 57}}, "-1": {"nearest_atoms_Å": {"O": [1.88, 1.88, 1.88, 1.88]}, "guest_off_its_site_Å": 0.0, "largest_move_of_a_host_atom_Å": 0.32, "the_cell's_moment_μB": 1, "moment_on_the_guest_μB": 0.77, "highest_filled_orbital": {"eV": 2.77, "percent_on_the_guest": 63}, "lowest_empty_orbital": {"eV": 5.77, "percent_on_the_guest": 63}}, "-2": {"nearest_atoms_Å": {"O": [1.95, 1.95, 1.95, 1.95]}, "guest_off_its_site_Å": 0.01, "largest_move_of_a_host_atom_Å": 0.47, "the_cell's_moment_μB": 2, "moment_on_the_guest_μB": 1.54, "highest_filled_orbital": {"eV": 3.71, "percent_on_the_guest": 66}, "lowest_empty_orbital": {"eV": 6.3, "percent_on_the_guest": 44}}, "-3": {"nearest_atoms_Å": {"O": [2.14, 2.39, 2.4]}, "guest_off_its_site_Å": 0.94, "largest_move_of_a_host_atom_Å": 1.04, "the_cell's_moment_μB": 1, "moment_on_the_guest_μB": 0.89, "highest_filled_orbital": {"eV": 3.49, "percent_on_the_guest": 60}, "lowest_empty_orbital": {"eV": 6.29, "percent_on_the_guest": 11}}, "-4": {"nearest_atoms_Å": {"O": [2.07, 2.49]}, "guest_off_its_site_Å": 0.99, "largest_move_of_a_host_atom_Å": 0.93, "the_cell's_moment_μB": 0, "highest_filled_orbital": {"eV": 3.53, "percent_on_the_guest": 58}, "lowest_empty_orbital": {"eV": 6.44, "percent_on_the_guest": 7}}}}, "DD-RSH-CAM": {"moments_and_shares": "Hirshfeld's and Voronoi's, in our DFT code", "nearest_atoms_of_the_replaced_atom_Å": {"O": [1.62, 1.62, 1.62, 1.62]}, "by_charge": {"+3": {"nearest_atoms_Å": {"O": [1.68, 1.72, 1.93, 2.05]}, "guest_off_its_site_Å": 0.38, "largest_move_of_a_host_atom_Å": 0.9, "the_cell's_moment_μB": 1, "moment_on_the_guest_μB": 1.04, "highest_filled_orbital": {"eV": -0.02, "percent_on_the_guest": 0}, "lowest_empty_orbital": {"eV": 3.68, "percent_on_the_guest": 46}}, "+2": {"nearest_atoms_Å": {"O": [1.71, 1.71, 1.73, 1.8]}, "guest_off_its_site_Å": 0.21, "largest_move_of_a_host_atom_Å": 0.81, "the_cell's_moment_μB": 2, "moment_on_the_guest_μB": 1.22, "highest_filled_orbital": {"eV": 0.01, "percent_on_the_guest": 0}, "lowest_empty_orbital": {"eV": 4.31, "percent_on_the_guest": 53}}, "+1": {"nearest_atoms_Å": {"O": [1.78, 1.78, 1.78, 1.78]}, "guest_off_its_site_Å": 0.0, "largest_move_of_a_host_atom_Å": 0.21, "the_cell's_moment_μB": 3, "highest_filled_orbital": {"eV": 0.85, "percent_on_the_guest": 38}, "lowest_empty_orbital": {"eV": 4.89, "percent_on_the_guest": 58}}, "0": {"nearest_atoms_Å": {"O": [1.82, 1.82, 1.82, 1.82]}, "guest_off_its_site_Å": 0.0, "largest_move_of_a_host_atom_Å": 0.23, "the_cell's_moment_μB": 0, "highest_filled_orbital": {"eV": 1.56, "percent_on_the_guest": 55}, "lowest_empty_orbital": {"eV": 6.04, "percent_on_the_guest": 59}}, "-1": {"nearest_atoms_Å": {"O": [1.88, 1.88, 1.88, 1.88]}, "guest_off_its_site_Å": 0.0, "largest_move_of_a_host_atom_Å": 0.32, "the_cell's_moment_μB": 1, "moment_on_the_guest_μB": 0.8, "highest_filled_orbital": {"eV": 2.59, "percent_on_the_guest": 54}, "lowest_empty_orbital": {"eV": 7.44, "percent_on_the_guest": 40}}, "-2": {"nearest_atoms_Å": {"O": [1.96, 1.96, 1.96, 1.96]}, "guest_off_its_site_Å": 0.01, "largest_move_of_a_host_atom_Å": 0.46, "the_cell's_moment_μB": 2, "moment_on_the_guest_μB": 1.61, "highest_filled_orbital": {"eV": 3.69, "percent_on_the_guest": 67}, "lowest_empty_orbital": {"eV": 7.97, "percent_on_the_guest": 10}}, "-3": {"nearest_atoms_Å": {"O": [2.18, 2.42, 2.45]}, "guest_off_its_site_Å": 0.96, "largest_move_of_a_host_atom_Å": 0.99, "the_cell's_moment_μB": 1, "moment_on_the_guest_μB": 0.94, "highest_filled_orbital": {"eV": 3.89, "percent_on_the_guest": 63}, "lowest_empty_orbital": {"eV": 7.84, "percent_on_the_guest": 7}}, "-4": {"nearest_atoms_Å": {"O": [2.08], "Si": [2.53]}, "guest_off_its_site_Å": 0.98, "largest_move_of_a_host_atom_Å": 0.89, "the_cell's_moment_μB": 0, "highest_filled_orbital": {"eV": 3.98, "percent_on_the_guest": 58}, "lowest_empty_orbital": {"eV": 7.97, "percent_on_the_guest": 2}}}}}, "structure": {"host": {"relaxed_in": "r²SCAN", "relaxed_by": "our DFT code", "origin_choice": 2, "cell": {"a": 6.623, "c": 5.988}, "sites": [["Zr", "4a", 0, 0.75, 0.125], ["Si", "4b", 0, 0.25, 0.375], ["O", "16h", 0, 0.066, 0.1958]], "starting_structure": "a measured one from the Crystallography Open Database"}, "defect_in_r²SCAN": {"supercell_vectors_Å": [[6.623, -6.623, 5.988], [6.623, 6.623, 5.988], [-6.623, -6.623, 5.988]], "the_16_nearest_atoms_from_the_guest_by_charge_Å": {"+3": [["O", 0.6, 1.31, -0.93], ["O", -1.26, -0.28, 1.14], ["O", 0.56, -1.35, -0.95], ["O", 1.27, -0.03, 1.28], ["O", -1.48, -0.04, -1.72], ["Zr", 0.27, -0.07, -2.99], ["Zr", 0.12, -0.07, 3.26], ["Si", -3.07, -0.05, -1.25], ["O", 0.1, 1.97, 2.68], ["O", 2.28, -0.06, -2.48], ["O", -1.06, 3.16, 0.54], ["O", 0.15, -2.12, 2.7], ["O", -3.26, 1.16, -0.2], ["O", -1.06, -3.3, 0.55], ["O", -3.29, -1.28, -0.22], ["O", 3.39, 1.15, -0.28]], "+2": [["O", -0.57, -1.35, -0.95], ["O", -0.58, 1.34, -0.96], ["O", 1.18, 0.01, 1.32], ["O", -1.31, 0.0, 1.3], ["O", 1.48, 0.0, -1.77], ["Zr", -0.3, 0.0, -2.97], ["Zr", -0.14, 0.0, 3.24], ["Si", 3.04, 0.0, -1.24], ["O", -2.32, -0.01, -2.47], ["O", -0.18, -2.08, 2.72], ["O", -0.18, 2.08, 2.72], ["O", 1.02, 3.23, 0.56], ["O", 3.22, -1.23, -0.2], ["O", 3.22, 1.22, -0.19], ["O", 1.02, -3.25, 0.56], ["O", -3.45, 1.21, -0.27]], "+1, not settled": [["O", -1.32, 0.11, 1.19], ["O", 1.32, -0.12, 1.19], ["O", 0.1, -1.26, -1.3], ["O", -0.11, 1.26, -1.3], ["Zr", 0.0, 0.0, 3.09], ["Zr", 0.0, 0.0, -3.13], ["O", 0.03, 2.07, 2.53], ["O", -0.03, -2.07, 2.53], ["O", 2.09, 0.03, -2.62], ["O", -2.09, -0.03, -2.62], ["O", -1.21, -3.26, 0.37], ["O", 1.21, 3.26, 0.37], ["O", 1.21, -3.27, 0.38], ["O", -1.22, 3.28, 0.38], ["O", 3.28, 1.21, -0.44], ["O", -3.28, -1.21, -0.44]], "0, not settled": [["O", -1.3, 0.0, 1.3], ["O", 1.3, 0.0, 1.3], ["O", 0.0, -1.29, -1.31], ["O", 0.0, 1.29, -1.31], ["Zr", 0.0, 0.0, 3.07], ["Zr", 0.0, 0.0, -3.08], ["O", 0.0, -2.1, 2.59], ["O", 0.0, 2.1, 2.59], ["O", -2.1, 0.0, -2.59], ["O", 2.1, 0.0, -2.59], ["O", -1.21, -3.27, 0.41], ["O", 1.22, -3.27, 0.41], ["O", 1.22, 3.27, 0.41], ["O", 3.27, -1.21, -0.42], ["O", -3.28, -1.21, -0.42], ["O", -1.21, 3.28, 0.42]], "-1, not settled": [["O", 0.0, -1.28, -1.39], ["O", -1.28, 0.0, 1.39], ["O", 0.0, 1.28, -1.39], ["O", 1.28, 0.0, 1.39], ["Zr", 0.0, 0.0, 3.08], ["Zr", 0.0, 0.0, -3.08], ["O", 0.0, -2.12, 2.61], ["O", -2.12, 0.0, -2.61], ["O", 0.0, 2.12, 2.61], ["O", 2.12, 0.0, -2.61], ["O", -1.21, -3.26, 0.42], ["O", 1.22, -3.26, 0.42], ["O", -3.26, -1.21, -0.42], ["O", -3.26, 1.22, -0.42], ["O", 3.26, -1.21, -0.42], ["O", 3.26, 1.22, -0.42]], "-2": [["O", -0.34, 1.31, -1.4], ["O", 0.33, -1.31, -1.4], ["O", 1.31, -0.35, 1.4], ["O", -1.32, 0.34, 1.4], ["Zr", 0.0, 0.0, 3.02], ["Zr", 0.0, 0.0, -3.03], ["O", 0.11, 2.13, 2.61], ["O", 2.12, 0.11, -2.62], ["O", -0.13, -2.13, 2.62], ["O", -2.13, -0.12, -2.62], ["O", 3.26, 1.19, -0.39], ["O", 1.19, 3.26, 0.39], ["O", -1.2, -3.26, 0.39], ["O", -3.26, -1.2, -0.39], ["O", 3.29, -1.25, -0.46], ["O", -1.25, 3.29, 0.46]], "-3": [["O", -0.79, 0.92, -1.56], ["O", 0.59, -1.43, 1.26], ["O", -1.92, -0.4, 0.86], ["O", -0.68, -1.69, -1.49], ["O", 2.18, 0.69, -0.69], ["Zr", -0.73, -0.51, 2.6], ["Zr", 2.4, -0.52, 1.26], ["O", 0.44, 2.88, 0.16], ["O", -0.79, 1.69, 2.33], ["Si", 2.49, -0.51, -1.77], ["O", 2.59, -1.74, -0.73], ["Si", -0.79, 2.87, 1.22], ["O", 1.35, -0.51, -2.91], ["Zr", -0.77, -0.46, -3.19], ["O", 2.56, 1.65, 1.62], ["Zr", -0.79, 2.87, -1.85]], "-4": [["O", -0.75, 0.76, -1.66], ["O", 0.64, -1.48, 1.14], ["O", -1.84, -0.57, 0.78], ["O", 2.27, 0.57, -0.79], ["O", -0.62, -1.87, -1.6], ["Si", -0.56, 2.29, 1.02], ["Zr", -0.65, -0.69, 2.56], ["Zr", 2.45, -0.64, 1.18], ["O", -0.92, 1.45, 2.42], ["O", 0.61, 2.94, 0.01], ["Si", 2.58, -0.65, -1.85], ["O", -1.88, 2.65, 0.05], ["O", 2.64, -1.86, -0.79], ["O", 1.44, -0.67, -2.99], ["Zr", -0.67, 2.71, -1.93], ["Zr", -0.69, -0.64, -3.26]]}}}, "notes": {"on all the methods": ["Charges from +4 to −4 were calculated, in a supercell of 96 atoms whose images lie 11.1 Å apart. There, at one mean-value k-point, away from Γ, VASP relaxed 135 defect structures with PBEsol, and then, with r²SCAN, the best at each charge that the defect held. A relaxation stops, often at its first step in the second functional, once it is predicted to gain under 4 meV more in the first or 8 meV in the second (16 after its first step), and that gain is counted. One that runs out of steps may have up to 50 meV left. The size correction (after Kumagai and Oba) uses a static permittivity of 11.9 to 12.6 by axis. Of the structures in PBEsol, 84 began from random distortions, at charges of +4, +3, +2, +1, 0, −1, −2, −3 and −4, and one of these came to no usable end. Where PBEsol left other forms near the best there, the lowest few were relaxed in r²SCAN too. Last, twelve in PBEsol began from the best structure of a nearby charge. That stage found no clearly lower state that is counted. Since the first supercell's size can decide between close structures, one more of them, at a charge of +2, was relaxed in r²SCAN in a larger one too. No clearly lower state came of that.", "Only the nearest neighbours are listed, so longer bonds may be left out.", "Every value leaves out spin–orbit coupling, which in r²SCAN hardly changes the host's gap.", "The host was relaxed with its symmetry kept. On a coarser k-mesh that both codes took, VASP's gap with the supercell's PAW files differs from our DFT code's in HSE06 by +0.007 eV (+0.1%), and in DD-RSH-CAM by +0.024 eV (+0.3%).", "DD-RSH-CAM's share of exact exchange comes from the electronic permittivity in r²SCAN, and wasn't made self-consistent. Fitted to the screening in the random-phase approximation on r²SCAN's bands, its inverse range is 1.47 Å⁻¹.", "The search can still miss a lower structure. In 91 settled defects of a random sample, twelve further random starting structures at each charge that they held lowered the least energy at some Fermi level by over 0.1 eV in 11, in r²SCAN's first supercell. The median of those falls was 0.4 eV (17% of the gap), and the largest 1.9 eV. Counting unstable charges too, 27 of 424 states fell by over 0.1 eV. This record's values include no such further random structures.", "To scale any error here, 0.1 eV is 1.6% of this crystal's gap in HSE06. The tests and other runs of ours that the methods' notes cite mostly used earlier builds of the programs."], "on r²SCAN": ["Aligned by the mean electrostatic potential, HSE06's valence-band top lies 0.82 eV below r²SCAN's, and its conduction-band bottom 0.40 eV above r²SCAN's, whose gap is 5.23 eV with the supercell's settings. Unless it is said below, a deep level stays put while those edges move, so its depth changes by that edge's shift.", "With r²SCAN, VASP also relaxed the states that are stable or nearly so in a larger supercell, of 252 atoms whose images lie 14.5 Å apart, and corrected them likewise. That changed their energies by +0.04 eV at +3, +0.04 eV at +2, −0.04 eV at +1, −0.03 eV at 0, −0.02 eV at −1, +0.03 eV at −2, +0.04 eV at −3 and 0.00 eV at −4. One more state was run in that cell, but at a charge of +4, not every run there finished and came to rest, so its energy is less sure. The results include those changes, while the structures and the relaxation that follows a capture are the first cell's. Any other charge takes the change of the nearest one that was repeated. Counting from the valence-band top, the first cell alone gave (+3/+2) at 0.30 eV; (+2/+1) at 1.73 eV; (+1/0) at 2.63 eV; (0/−1) at 3.81 eV; (−1/−2) at 5.05 eV; (−2/−3) at 5.10 eV; (−3/−4) at 6.16 eV.", "At a charge of −2, with two unpaired electrons and 84% of the atoms' spin on one Ru, it has 4 O at 1.95 Å, where Si had 4 O at 1.62 Å. At a charge of −1, with one unpaired electron and 84% of the atoms' spin on one Ru, it has 4 O at 1.89 Å, where Si had 4 O at 1.62 Å. At a charge of 0, it has 4 O at 1.84 Å, where Si had 4 O at 1.62 Å.", "At a charge of +4 it or the atoms near it can rearrange, but the best such structure that was found misses being stable by 0.07 eV where it comes nearest: it has 4 O at 1.71 to 1.77 Å, where Si had 4 O at 1.62 Å, and one O atom has moved 0.9 Å towards the defect's site.", "At a charge of +1 the defect can capture an electron from the conduction-band bottom, which frees 3.80 eV. The atoms then move, by 1.6 amu^½ Å in mass-weighted distance, and give 0.83 eV to phonons, so the emission peaks at 2.98 eV. Of that relaxation, 0.33 eV is the correction for the cell's size, mostly for the ions' polarisation beyond it. The motion and its forces are only those within the cell. By the forces that set off that motion, the phonons' mean energy is 77 meV, and so the Huang–Rhys factor is 11. That makes the band 0.59 eV wide at half its height in the cold, and 0.62 eV at 300 K. The two states' parabolas cross 2.7 eV up, which is the classical barrier to capture without light. Any error in HSE06's gap passes into these energies. Stiff modes rule the phonons' mean energy, so the Huang–Rhys factor is a lower bound. This isn't the light of a transition within Ru's own d or f shells, which wasn't calculated. The electron is taken from its band's edge, though by this method it first traps itself in this crystal, by 0.57 eV, which would lower the zero-phonon line by as much. In our tests of an earlier version of this method in GaN, emission peaks were 0.15 to 0.9 eV too low, or 4 to 26% of its gap.", "Where Ru has a partly filled d or f shell, its levels are less sure, since r²SCAN misplaces such a shell. The spin isn't settled, since in the first supercell, with three unpaired electrons the charge of +1 lies only about 0.04 eV higher than with one; and with two unpaired electrons the charge of 0 lies only about 0.09 eV higher than with none; and with three unpaired electrons the charge of −1 lies only about 0.12 eV higher than with one. The search stops at a charge of −4, though the defect may have room for more electrons. So a level may be missing, and the formation energy too high where the Fermi level is high.", "O₂ is taken as no richer than at 1000 K and 1 bar, and all else is at 0 K. With the Fermi level less than 0.59 eV above the valence-band top, or less than 0.74 eV below the conduction-band bottom, its energy is below zero, so it would form until it had pushed the Fermi level back.", "The size correction reaches 2.2 eV in the first supercell, so the energy at a charge of +4 and −4 is less sure. The level (+3/+2) lies inside r²SCAN's own valence band, and would leave the gap if it moved with that edge to HSE06's. The level (−3/−4) lies inside r²SCAN's own conduction band, and would leave the gap if it moved with that edge to HSE06's. By this method, the last hole at a charge of +3 is bound hardly more deeply, if at all, than one that traps itself in the perfect crystal, which gains 0.32 eV with its self-interaction avoided. So it may belong or pass to the host, and that charge may not be stable. By this method, the last electron at a charge of −4 is bound hardly more deeply, if at all, than one that traps itself in the perfect crystal, which gains 0.57 eV with its self-interaction avoided. So it may belong or pass to the host, and that charge may not be stable. The charge −2 is stable by only 0.01 eV, which is within this method's error, so it may not be stable at all. Its structure at a charge of +3, +2 and +1 isn't described here, and may differ by bonds that are broken or made. HSE06 often makes so wide a gap too narrow, by a few tenths of an eV or, in the widest, by over 2 eV, so levels may lie further from one edge or both than is given, and one just inside the true gap may be missed. The edges' error also passes into the formation energies of charged states, and of those with a shallow or localised carrier.", "The chemical potentials rest on energies at 0 K in r²SCAN, by our DFT code, of the elements, the host and any competing phases, each relaxed within its symmetry and searched for lower magnetic states in small cells. Those phases were picked from lists of known and predicted crystals by earlier calculations and learned potentials' estimates, so one may have been missed. Unmeasured cells that seem to be only the host with a little of the guest weren't counted.", "The formation energy depends only on the difference between the two chemical potentials, and other pairs may give the same."], "on HSE06": ["Our DFT code then relaxed the perfect cell and 16 of the defect's structures in HSE06, on the same lattice. The perfect cell's atoms moved by up to 0.01 Å, which gained 0.01 eV, and the defect's structures were given the same moves beforehand. The valence-band top and the gap of 6.46 eV are HSE06's by our DFT code for the crystal's own cell, whose atoms were relaxed likewise, but on a k-mesh and with its symmetry kept. That widened the gap by 0.01 eV.", "At each structure's end our DFT code searched for a lower electronic state, with the net spin free. The atoms were held in that search, so it can miss a state that is lower only once they have moved. For the states that count it found none more than 0.03 eV lower.", "At a charge of +4 the defect was also relaxed from the structure and spin that it has in DD-RSH-CAM, which gave no clearly lower state that it holds tightly. At a charge of +3 the defect was also relaxed from the structure and spin that it has in DD-RSH-CAM, which gave no clearly lower state that it holds tightly. At a charge of +1 the defect was also relaxed from the structure and spin that it has in DD-RSH-CAM, which gave no clearly lower state that it holds tightly.", "With r²SCAN, VASP also relaxed the states that are stable or nearly so in a larger supercell, of 252 atoms whose images lie 14.5 Å apart, and corrected them likewise. That changed their energies by +0.04 eV at +3, +0.04 eV at +2, −0.04 eV at +1, −0.03 eV at 0, −0.02 eV at −1, +0.03 eV at −2, +0.04 eV at −3 and 0.00 eV at −4. One more state was run in that cell, but at a charge of +4, not every run there finished and came to rest, so its energy is less sure. HSE06 wasn't run in that cell, and its energies at those charges are given the same changes. Any other charge takes the change of the nearest one that was repeated.", "As the Fermi level rises through the gap, the defect's charge goes from +2 to +1, then 0, then −1, then −2, then −3, then −4. (+2/+1) lies 1.33 eV above the valence-band top and 5.13 eV below the conduction-band bottom. (+1/0) lies 2.42 eV above the valence-band top and 4.04 eV below the conduction-band bottom. (0/−1) lies 3.67 eV above the valence-band top and 2.79 eV below the conduction-band bottom. (−1/−2) lies 5.11 eV above the valence-band top and 1.35 eV below the conduction-band bottom. (−2/−3) lies 5.36 eV above the valence-band top and 1.09 eV below the conduction-band bottom. (−3/−4) lies 6.25 eV above the valence-band top and 0.21 eV below the conduction-band bottom.", "Counting from the valence-band top, the study from r²SCAN's energies, in HSE06's gap of 6.45 eV on r²SCAN's structure, has (+3/+2) at 0.30 eV; (+2/+1) at 1.64 eV; (+1/0) at 2.64 eV; (0/−1) at 3.82 eV; (−1/−2) at 5.09 eV; (−2/−3) at 5.11 eV; (−3/−4) at 6.12 eV.", "At a charge of −2, with two unpaired electrons and 77% of the atoms' spin on one Ru, it has 4 O at 1.95 Å, where Si had 4 O at 1.62 Å. At a charge of −1, with one unpaired electron and 76% of the atoms' spin on one Ru, it has 4 O at 1.88 Å, where Si had 4 O at 1.62 Å. At a charge of 0, it has 4 O at 1.82 Å, where Si had 4 O at 1.62 Å.", "The defect's own relaxation in HSE06 gained 0.20 eV at +4, 0.10 eV at +3, 0.07 eV at +2, 0.07 eV at +1, 0.02 eV at 0, 0.01 eV at −1, 0.02 eV at −2, 0.04 eV at −3 and 0.04 eV at −4.", "At a charge of −1 the defect can capture a hole from the valence-band top, which frees 3.67 eV. The atoms then move, by 1.5 amu^½ Å in mass-weighted distance, and give 0.97 eV to phonons, so the emission peaks at 2.70 eV. Of that relaxation, 0.33 eV is the correction for the cell's size, mostly for the ions' polarisation beyond it. The motion and its forces are only those within the cell. By the forces that set off that motion, the phonons' mean energy is 83 meV, and so the Huang–Rhys factor is 12. That makes the band 0.67 eV wide at half its height in the cold, and 0.69 eV at 300 K. The two states' parabolas cross 1.9 eV up, which is the classical barrier to capture without light. Any error in HSE06's gap passes into these energies. Stiff modes rule the phonons' mean energy, so the Huang–Rhys factor is a lower bound. This isn't the light of a transition within Ru's own d or f shells, which wasn't calculated. This hybrid's light, as it's calculated here, wasn't checked against measurement.", "Where Ru has a partly filled d or f shell, its levels are less sure, since its starting structures and spins come from semilocal functionals, and a hybrid too can misplace such a shell. That near the conduction-band bottom, and at so high a charge, (−3/−4) may not lie in the gap at all, given the error of the correction for the cell's size. The search stops at a charge of −4, though the defect may have room for more electrons. So a level may be missing where the Fermi level is high.", "In the study in r²SCAN, the last electron at a charge of −4 is bound hardly more deeply, if at all, than one that traps itself in the perfect crystal, which gains 0.57 eV with its self-interaction avoided. So it may belong or pass to the host, and that charge may not be stable. HSE06 often makes so wide a gap too narrow, by a few tenths of an eV or, in the widest, by over 2 eV, so levels may lie further from one edge or both than is given, and one just inside the true gap may be missed."], "on DD-RSH-CAM": ["Our DFT code then relaxed the perfect cell and 14 of the defect's structures in DD-RSH-CAM, on the same lattice. The perfect cell's atoms moved by up to 0.01 Å, which gained 0.12 eV, and the defect's structures were given the same moves beforehand. The valence-band top and the gap of 8.00 eV are DD-RSH-CAM's by our DFT code for the crystal's own cell, whose atoms were relaxed likewise, but on a k-mesh and with its symmetry kept. That narrowed the gap by 0.01 eV. DD-RSH-CAM's share of exact exchange falls from 100% at short range to 26% at long range, which is the inverse of the crystal's electronic permittivity, and is half way between at 0.3 Å. Where a band edge is made of d levels whose shell isn't full, DD-RSH-CAM's gap can be far too wide: by 1 to 3 eV in the monoxides from MnO to NiO (Liu et al., 2020, J. Phys.: Condens. Matter 32, 015502). In our tests it is 0.7 eV too wide in TiO₂, whose shell is empty, and in LiCoO₂, whose cobalt has no moment, it is 6.5 eV where HSE06 gives 4.2.", "At each structure's end our DFT code searched for a lower electronic state, with the net spin free. The atoms were held in that search, so it can miss a state that is lower only once they have moved. At a charge of +4 the state that counts is that search's, with opposed moments and no net spin, and lies 0.70 eV below the state with no net spin from which the search began, which is part of its gain on relaxing. At a charge of +3 the state that counts is that search's, with one unpaired electron, and lies 0.28 eV below the state with one unpaired electron from which the search began, which is part of its gain on relaxing. At a charge of 0 the state that counts is that search's, with no net spin, and lies 0.12 eV below the state with two unpaired electrons from which the search began, which is part of its gain on relaxing.", "At a charge of +3 the defect was also relaxed from the structure and spin that it has in HSE06, which gave no clearly lower state that it holds tightly.", "With r²SCAN, VASP also relaxed the states that are stable or nearly so in a larger supercell, of 252 atoms whose images lie 14.5 Å apart, and corrected them likewise. That changed their energies by +0.04 eV at +3, +0.04 eV at +2, −0.04 eV at +1, −0.03 eV at 0, −0.02 eV at −1, +0.03 eV at −2, +0.04 eV at −3 and 0.00 eV at −4. One more state was run in that cell, but at a charge of +4, not every run there finished and came to rest, so its energy is less sure. DD-RSH-CAM wasn't run in that cell, and its energies at those charges are given the same changes. Any other charge takes the change of the nearest one that was repeated.", "As the Fermi level rises through the gap, the defect's charge goes from +3 to +2, then +1, then 0, then −1, then −2, then −3, then −4. (+3/+2) lies 0.86 eV above the valence-band top and 7.14 eV below the conduction-band bottom. (+2/+1) lies 2.01 eV above the valence-band top and 5.99 eV below the conduction-band bottom. (+1/0) lies 3.10 eV above the valence-band top and 4.89 eV below the conduction-band bottom. (0/−1) lies 4.43 eV above the valence-band top and 3.57 eV below the conduction-band bottom. (−1/−2) lies 5.96 eV above the valence-band top and 2.04 eV below the conduction-band bottom. (−2/−3) lies 6.81 eV above the valence-band top and 1.19 eV below the conduction-band bottom. (−3/−4) lies 7.66 eV above the valence-band top and 0.34 eV below the conduction-band bottom.", "Counting from the valence-band top, the study from r²SCAN's energies, in HSE06's gap of 6.4 eV, has (+3/+2) at 0.30 eV; (+2/+1) at 1.64 eV; (+1/0) at 2.64 eV; (0/−1) at 3.82 eV; (−1/−2) at 5.09 eV; (−2/−3) at 5.11 eV; (−3/−4) at 6.12 eV. That puts (+3/+2) 6.14 eV, (+2/+1) 4.81 eV, (+1/0) 3.80 eV, (0/−1) 2.62 eV, (−1/−2) 1.36 eV, (−2/−3) 1.34 eV and (−3/−4) 0.33 eV below HSE06's conduction-band bottom.", "At a charge of −2, with two unpaired electrons and 81% of the atoms' spin on one Ru, it has 4 O at 1.96 Å, where Si had 4 O at 1.62 Å. At a charge of −1, with one unpaired electron and 80% of the atoms' spin on one Ru, it has 4 O at 1.88 Å, where Si had 4 O at 1.62 Å. At a charge of 0, it has 4 O at 1.82 Å, where Si had 4 O at 1.62 Å.", "At a charge of +4 it can rearrange, but the best such structure that was found misses being stable by 0.30 eV where it comes nearest: it has 4 O at 1.65 to 1.90 Å, where Si had 4 O at 1.62 Å, and lies 0.3 Å off the site, and one O atom has moved 1.0 Å towards the defect's site.", "The defect's own relaxation in DD-RSH-CAM gained 1.22 eV at +4, 0.68 eV at +3, 0.15 eV at +2, 0.05 eV at +1, 0.15 eV at 0, 0.02 eV at −1, 0.09 eV at −2, 0.22 eV at −3 and 0.17 eV at −4.", "At a charge of −1 the defect can capture a hole from the valence-band top, which frees 4.43 eV. The atoms then move, by 1.5 amu^½ Å in mass-weighted distance, and give 1.01 eV to phonons, so the emission peaks at 3.41 eV. Of that relaxation, 0.34 eV is the correction for the cell's size, mostly for the ions' polarisation beyond it. The motion and its forces are only those within the cell. By the forces that set off that motion, the phonons' mean energy is 88 meV, and so the Huang–Rhys factor is 12. That makes the band 0.70 eV wide at half its height in the cold, and 0.73 eV at 300 K. The two states' parabolas cross 2.9 eV up, which is the classical barrier to capture without light. Any error in DD-RSH-CAM's gap passes into these energies. Stiff modes rule the phonons' mean energy, so the Huang–Rhys factor is a lower bound. This isn't the light of a transition within Ru's own d or f shells, which wasn't calculated. This hybrid's light, as it's calculated here, wasn't checked against measurement.", "Where Ru has a partly filled d or f shell, its levels are less sure, since its starting structures and spins come from semilocal functionals, and a hybrid too can misplace such a shell. The search stops at a charge of −4, though the defect may have room for more electrons. So a level may be missing where the Fermi level is high.", "In the study in r²SCAN, the last hole at a charge of +3 is bound hardly more deeply, if at all, than one that traps itself in the perfect crystal, which gains 0.32 eV with its self-interaction avoided. So it may belong or pass to the host, and that charge may not be stable. In the study in r²SCAN, the last electron at a charge of −4 is bound hardly more deeply, if at all, than one that traps itself in the perfect crystal, which gains 0.57 eV with its self-interaction avoided. So it may belong or pass to the host, and that charge may not be stable.", "The search can miss holes that are trapped on separate anions, and the hybrid was given a further start for them only where its notes say so, on one choice of atoms. So a state with several holes may lie lower than any here, by some tenths of an eV or more, which would move or add levels on the valence band's side."]}, "run_times": ["HSE06 single point, with a search for lower states, in our DFT code, 2 runs (96 atoms): 385 to 702 s each on 8 vCPUs (AMD EPYC, Intel Xeon).", "HSE06 relaxation, with a search for lower states, in our DFT code, 17 runs (96 atoms): 219 to 11,973 s each on 8 vCPUs (AMD EPYC, Intel Xeon).", "HSE06 band edges of the host in our DFT code (12 atoms): 14 s on 16 vCPUs (AMD EPYC).", "HSE06 relaxation of the host's own cell in our DFT code (12 atoms): 37 s on 8 vCPUs (Intel Xeon).", "HSE06 band edges of the host in our DFT code (12 atoms): 145 s on 8 vCPUs (Intel Xeon).", "DD-RSH-CAM single point, with a search for lower states, in our DFT code, 2 runs (96 atoms): 680 to 1,521 s each on 8 vCPUs (AMD EPYC).", "DD-RSH-CAM relaxation, with a search for lower states, in our DFT code, 15 runs (96 atoms): 500 to 15,013 s each on 8 vCPUs (AMD EPYC, Intel Xeon).", "DD-RSH-CAM band edges of the host in our DFT code (12 atoms): 18 s on 16 vCPUs (AMD EPYC).", "DD-RSH-CAM relaxation of the host's own cell in our DFT code (12 atoms): 68 s on 8 vCPUs (AMD EPYC).", "DD-RSH-CAM band edges of the host in our DFT code (12 atoms): 216 s on 8 vCPUs (Intel Xeon).", "HSE06 single point of a reference in our DFT code, 2 runs (2 atoms): 11 to 45 s each on 8 vCPUs (AMD EPYC).", "r²SCAN single point, with a search for lower states, in our DFT code, 9 runs (96 atoms): 43 to 1,325 s each on 8 vCPUs (AMD EPYC, Intel Xeon).", "r²SCAN single point of a reference in our DFT code, 2 runs (2 atoms): 3 to 10 s each on 8 vCPUs (AMD EPYC).", "G₀W₀ of the host in our DFT code (12 atoms): 8 s on 16 vCPUs (AMD EPYC).", "G₀W₀ of a doped supercell in our DFT code, 2 runs (96 atoms): 237 to 285 s each on 16 vCPUs (Intel Xeon)."]}